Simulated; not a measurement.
{"material": "amorphous Sb₂₁Ga₆Te₇₃", "family": "chalcogenide glasses", "design": {"Ge": 0, "As": 0, "Sb": 21, "Si": 0, "Ga": 6, "chalcogens": {"Te": 100}}, "nominal_atomic_percent": {"Sb": 21, "Ga": 6, "Te": 73.0}, "method": "One small cell of this glass, which a learned potential quenched from the melt. r²SCAN-D3 in the DFT code relaxed the atoms without spin, in a cell whose volume the potential had set, and HSE06 was run on the result. A gap lies between a cell's highest filled and lowest empty levels at Γ. The gap without tail states leaves about four orbitals per hundred atoms out of each band. The formation energy is from the elements' crystals, with no correction. The quench is many orders of magnitude faster than any real melt's, and the glass has no hydrogen or pores, so a deposited film may be denser or lighter. This composition may crystallise or unmix when it is really melted. In tests r²SCAN-D3 lowered the potential's resting cells by 20 to 75 meV/atom, so the potential's structures are approximate. No glass with Sb and without Ge was compared with measurements. In such selenides this potential has given Sb four Se at 2.72 Å, where measured Ge–Ga–Sb–Se glasses have three at 2.58 Å, so this network may be its artefact.", "check_against_measurements": "None of these values has been checked against measurements.", "atoms_in_the_cell": {"Ga": 5, "Sb": 17, "Te": 59}, "shows_crystalline_order": false, "formation_energy_ev_per_atom": -0.019, "r2scan_gap_ev": 0.232, "r2scan_gap_without_tail_states_ev": 0.89, "hse06_gap_ev": 0.339, "hse06_gap_without_tail_states_ev": 1.16, "relaxation": {"converged": true, "steps": 16, "energy_change_ev": -2.449, "largest_force_left_ev_per_angstrom": 0.045}, "structure_from_the_learned_potential": {"cubic_cell_side_angstrom": 14.087, "positions_angstrom": {"Ga": [[12.661, 3.523, 9.156], [0.633, 7.345, 4.803], [13.721, 5.508, 1.763], [4.78, 9.574, 9.478], [9.044, 3.747, 10.243]], "Sb": [[7.883, 5.345, 3.319], [3.785, 6.751, 2.58], [3.061, 11.848, 12.113], [10.959, 7.934, 4.566], [4.636, 0.065, 4.671], [5.713, 6.235, 8.354], [12.45, 10.239, 8.243], [1.687, 12.503, 2.127], [4.673, 13.964, 8.738], [10.118, 10.141, 11.276], [9.204, 8.304, 0.615], [2.675, 3.114, 0.949], [9.629, 2.291, 1.59], [11.614, 5.337, 12.743], [5.298, 10.788, 1.372], [12.648, 4.075, 5.156], [0.231, 13.903, 7.327]], "Te": [[5.164, 7.404, 10.84], [9.319, 7.841, 9.347], [11.8, 0.149, 5.3], [8.791, 6.15, 11.439], [4.032, 12.153, 6.729], [13.876, 9.057, 2.924], [1.99, 0.192, 9.702], [11.67, 8.716, 13.2], [1.103, 4.841, 3.866], [4.224, 2.137, 6.638], [5.842, 11.738, 10.569], [8.742, 2.712, 4.248], [2.218, 10.285, 9.23], [8.746, 6.683, 5.804], [3.748, 9.465, 13.48], [2.947, 5.957, 7.798], [3.943, 13.395, 0.442], [6.954, 0.684, 12.758], [11.847, 12.638, 1.294], [5.099, 4.627, 4.069], [10.317, 3.499, 8.01], [8.831, 13.995, 10.826], [10.735, 12.801, 12.562], [13.987, 0.091, 0.224], [7.994, 13.785, 7.466], [4.157, 5.392, 14.082], [10.584, 2.59, 12.166], [1.896, 0.501, 4.029], [5.178, 2.342, 2.341], [6.888, 2.986, 7.143], [12.306, 12.98, 9.095], [3.438, 10.546, 3.486], [3.005, 7.94, 5.798], [11.213, 5.746, 2.573], [7.948, 14.083, 1.177], [5.847, 8.858, 7.156], [6.338, 8.02, 2.436], [3.165, 1.88, 12.529], [12.755, 1.779, 3.312], [12.805, 7.025, 6.608], [8.326, 11.085, 8.25], [0.315, 9.217, 11.028], [0.443, 10.958, 6.393], [2.003, 5.977, 12.265], [2.713, 3.881, 10.533], [7.794, 9.967, 12.888], [9.687, 10.468, 2.419], [13.014, 1.645, 10.969], [12.989, 11.861, 4.047], [0.233, 11.584, 12.694], [13.018, 5.835, 10.371], [7.907, 4.241, 0.493], [6.53, 3.019, 9.944], [8.005, 13.529, 4.603], [13.673, 3.605, 0.007], [10.361, 10.646, 6.345], [0.792, 7.603, 0.701], [0.316, 3.032, 7.238], [7.456, 10.761, 4.118]]}}, "structure_relaxed_by_dft": {"cubic_cell_side_angstrom": 14.087, "positions_angstrom": {"Ga": [[12.683, 3.423, 9.18], [0.891, 7.329, 5.102], [13.708, 5.557, 1.821], [4.656, 9.465, 9.66], [9.039, 3.794, 10.242]], "Sb": [[7.98, 5.487, 3.218], [3.884, 6.905, 1.941], [2.838, 11.957, 12.047], [11.066, 7.99, 4.693], [4.584, 14.01, 4.639], [6.045, 6.347, 8.507], [12.525, 10.442, 8.196], [1.574, 12.588, 2.538], [4.893, 14.033, 8.743], [10.159, 10.06, 10.991], [9.2, 8.081, 0.372], [2.751, 3.15, 1.085], [9.611, 2.36, 1.451], [11.522, 5.324, 12.804], [5.295, 10.872, 1.13], [12.665, 4.19, 5.284], [0.399, 13.885, 7.068]], "Te": [[5.254, 7.366, 10.999], [9.495, 7.664, 9.136], [11.938, 0.274, 5.498], [8.884, 6.195, 11.396], [4.013, 12.232, 6.795], [0.181, 9.1, 3.281], [2.238, 0.291, 9.713], [11.744, 8.777, 12.995], [1.06, 4.888, 3.957], [4.385, 2.158, 6.526], [5.78, 11.68, 10.528], [8.674, 2.895, 4.137], [2.199, 10.483, 9.548], [8.618, 6.834, 5.63], [3.578, 9.53, 13.454], [3.311, 5.762, 7.773], [3.702, 13.411, 0.767], [6.516, 0.338, 13.206], [11.668, 12.963, 1.314], [5.077, 4.826, 3.753], [10.335, 3.453, 8.023], [8.421, 0.022, 10.914], [10.57, 12.919, 12.068], [0.035, 13.994, 0.46], [8.203, 13.622, 7.687], [3.981, 5.271, 13.705], [10.507, 2.659, 12.27], [1.864, 0.799, 4.136], [5.299, 2.461, 2.295], [6.982, 3.014, 7.103], [12.505, 13.167, 9.024], [4.02, 10.655, 3.654], [3.497, 7.59, 5.697], [11.27, 5.744, 2.817], [8.24, 13.869, 1.095], [5.785, 9.068, 7.283], [6.425, 8.144, 1.791], [2.918, 1.634, 12.79], [12.613, 1.978, 3.367], [13.165, 7.029, 6.898], [8.073, 10.908, 8.5], [0.138, 9.183, 11.024], [0.353, 10.908, 6.203], [1.425, 5.789, 11.92], [2.147, 3.33, 10.631], [7.928, 9.896, 12.732], [9.892, 9.871, 2.52], [12.943, 1.751, 11.128], [12.542, 12.148, 3.868], [0.061, 11.569, 12.737], [12.995, 5.815, 10.384], [7.974, 4.049, 14.076], [6.464, 3.218, 9.884], [7.984, 13.352, 4.652], [13.573, 3.599, 0.179], [10.193, 10.353, 6.551], [0.583, 7.748, 0.881], [0.363, 2.958, 7.312], [7.399, 10.741, 3.894]]}}, "run_times": ["a learned potential's quench at 0.5 K/ps in LAMMPS, 4 melts to a run, 4 runs (400 atoms): 5,976 to 7,506 s each on 4 vCPUs (AMD EPYC).", "a learned potential's quench of 6 small cells in LAMMPS (81 atoms): 213 s on 4 vCPUs (AMD EPYC).", "r²SCAN-D3 relaxation, 6 runs (81 to 82 atoms): 97 to 754 s each on 16 vCPUs (AMD EPYC).", "r²SCAN-D3 single point, 6 runs (81 to 82 atoms): 11 to 35 s each on 16 vCPUs (AMD EPYC, Intel Xeon).", "HSE06 single point, 6 runs (81 to 82 atoms): 33 to 52 s each on 16 vCPUs (AMD EPYC)."]}